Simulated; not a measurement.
{"formula": "Li3TlTiS4", "space_group": "P-43m", "property": "point defect", "of": {"defect": "N on S's site"}, "method": {"name": "r²SCAN+rVV10 supercell at one k-point, searched from several starting structures in PBEsol, corrected for its size, and set against HSE06's band edges", "program": "VASP 6.6.1, with our DFT code for the band edges and the permittivity, and pydefect 0.10.1 for the correction", "known_error": "Twenty-four acceptors' levels were 0.26 eV from measured ones on average, and mostly too deep; formation energies were 0.5 eV off for Schottky and Frenkel pairs, nearly all in halides, and a like calculation of neutral oxygen vacancies was 0.8 eV off."}, "notes": ["Charges from +3 to −1 were calculated, in a supercell of 54 atoms whose images lie 10.5 Å apart. There, at one mean-value k-point, away from Γ, VASP relaxed 16 defect structures with PBEsol, and then, with r²SCAN+rVV10, the best at each charge that the defect held. A relaxation stops, often at its first step in the second functional, once it is predicted to gain under 4 meV more in the first or 8 meV in the second, and that gain is counted. One that runs out of steps may have up to 50 meV left. The size correction (after Kumagai and Oba) uses a static permittivity of 7.6.", "The remaining notes are on the crystal's structure and ground state.", "The gap in r²SCAN+rVV10 is typically 20 to 30% too narrow, by our tests."], "caution": "Some of these results are doubtful; see the notes after them.", "structure": {"cell": {"a": 6.075}, "sites": [["Li", "3c", 0, 0.5, 0.5], ["Tl", "1a", 0, 0, 0], ["Ti", "1b", 0.5, 0.5, 0.5], ["S", "4e", 0.2869, 0.2869, 0.2869]], "relaxed_in": "r²SCAN+rVV10", "starting_structure": "a calculated one, made by putting other elements into a structure from the Materials Project or the Crystallography Open Database and relaxing it with the learned potential PET-OMat"}, "values": {"stable_charges": null, "transition_levels": null, "formation_energy_with_fermi_level_at_valence_band_top_eV": null, "formation_energy_with_fermi_level_in_mid_gap_eV": null}, "ground_state": {"method": "r²SCAN+rVV10", "program": "our DFT code", "energy_above_hull_meV_per_atom": 75, "magnetic_order": "none"}, "notes_on_the_results": {"notes": ["The band edges are HSE06's, by our DFT code, 3.6 eV apart. Aligned by the mean electrostatic potential, HSE06's valence-band top lies 0.31 eV below r²SCAN+rVV10's, and its conduction-band bottom 0.39 eV above r²SCAN+rVV10's, whose gap is 2.91 eV with the supercell's settings. These values leave out spin–orbit coupling, which narrows the ground state's gap by 0.07 eV. Unless it is said below, a deep level stays put while those edges move, so its depth changes by that edge's shift.", "The defect's levels aren't settled, since at a charge of +3 the whole cell rearranged. Started from the same rearrangement, the perfect supercell gains nothing that matters in PBEsol, so the rearrangement is the defect's own, and reaches too far for this cell.", "The study goes on without counting those runs of the defect, so none of the numbers below is settled. That leaves no calculated state at a charge of +3, though one there may be stable. It may lie far lower, so any formation energy below may be far too high, and any charge beyond those that were calculated is a guess. As the Fermi level rises through the gap, the defect's charge goes from +2 to +1, then 0, then −1. (+2/+1) lies 0.60 eV above the valence-band top and 3.00 eV below the conduction-band bottom. (+1/0) isn't settled: it comes out 0.63 eV above the valence-band top and 2.97 eV below the conduction-band bottom, but would move towards the trapped hole's level by as much as that one is too deep. The crossing (+1/−1) doesn't depend on that, and lies 0.98 eV above the valence-band top. (0/−1) lies 1.32 eV above the valence-band top and 2.28 eV below the conduction-band bottom: its hole traps itself on and around one N (one with 3 Li, 1 Ti and 1 Tl neighbours). That comes from the closed shell's own orbital, counted from the band edge, which avoids the self-interaction that spreads such a carrier. This level moves with that edge, so HSE06's shift is no part of its depth. In our tests a carrier that spreads this far over its neighbours came out 0.2 to 0.3 eV too deep in a cell of the usual size. A missing state could only deepen the acceptor level.", "At a charge of −1, it has 1 Ti at 1.78 Å and 3 Li at 2.20 Å, where S had 1 Ti at 2.24 Å and 3 Li at 2.53 Å, and lies 0.3 Å off the site, and one Tl atom has moved 0.8 Å towards the defect's site. At a charge of +1, it has 1 S at 1.76 Å, 1 Ti at 1.81 Å and 1 Li at 1.90 Å, where S had 1 Ti at 2.24 Å and 3 Li at 2.53 Å (of which 2 Li are now 4.01 to 4.09 Å away), and lies 2.2 Å off the site, and 2 Li atoms have moved 0.7 Å away from the defect's site. At a charge of +2, with one unpaired electron and 81% of the atoms' spin on one N and one S, it has 1 S at 1.65 Å, 1 Ti at 1.91 Å and 1 Li at 1.93 Å, where S had 1 Ti at 2.24 Å and 3 Li at 2.53 Å (of which 2 Li are now 4.51 to 4.54 Å away), and lies 2.8 Å off the site, and one S atom has moved 0.8 Å away from the defect's site. At a charge of 0 the defect has the trapped hole. 29% of its orbital is on one N, with 26% on one Tl and 21% on one Ti nearby. The N's bond to Ti, of 1.78 Å, lengthens by 0.04 Å, its 3 bonds to Li, of 2.20 Å, lengthen by between 0.16 and 0.19 Å, and its bond to Tl, of 2.56 Å, shortens by 0.26 Å.", "Formation energy, not settled: 2.63 eV with the Fermi level in mid-gap (1.88 eV at the valence-band top and 0.83 eV at the conduction-band bottom), under the conditions of growth that favour the defect most, with chemical potentials, counted from the elements at 0 K, of −1.03 eV for N and −0.92 eV for S, in equilibrium with N₂ gas at 1000 K and 1 bar, solid Li₂S from the Materials Project, solid Li₂TiS₃ from Alexandria and solid TiN from the Materials Project. These energies put the crystal 75 meV per atom above its competing phases of other formulas, so it is taken as level with them, which narrows the chemical potentials' range or fixes them.", "At a charge of 0 the defect can capture an electron from the conduction-band bottom, which frees 2.28 eV. Its luminescence isn't settled, since its levels aren't, so these numbers are only for information. The atoms then move, by 4.5 amu^½ Å in mass-weighted distance, and give 0.50 eV to phonons, so the emission peaks at 1.78 eV. Of that relaxation, 0.14 eV is the correction for the cell's size, mostly for the ions' polarisation beyond it. The motion and its forces are only those within the cell. By the forces that set off that motion, the phonons' mean energy is 50 meV, and so the Huang–Rhys factor is 10. That makes the band 0.37 eV wide at half its height in the cold, and 0.43 eV at 300 K. The two states' parabolas cross 1.6 eV up, which is the classical barrier to capture without light. Any error in HSE06's gap passes into these energies.", "At a charge of +3 and +1 at least one starting structure didn't settle, or rearranged the whole cell, and is left out.", "These further numbers aren't settled. A state at a charge of +3 isn't counted, since the whole cell rearranged. If it is counted, then by r²SCAN+rVV10's own states, at +3, +2, +1, 0 and −1, without the trapped one, (+3/−1) lies 1.22 eV above the valence-band top.", "At a charge of +1 and +2 it has moved so far that it is really an interstitial beside a vacancy. Only the nearest neighbours are listed, so longer bonds may be left out."]}, "run_times": {"this_property": ["Our DFT code, r²SCAN single point, 2 runs (9 atoms): 7 s (256 k-points) and 8 s (54 k-points) on 4 vCPUs (AMD EPYC).", "Our DFT code, r²SCAN single point with band energies, 3 runs (9 atoms): from 8 s (54 k-points, bands at 19 k-points) to 8 s (5×5×5 k-mesh, bands at 4 k-points) on 4 vCPUs, summing to 24 s.", "Our DFT code, HSE06 single point with band energies, 2 runs (9 atoms, 54 k-points): 23 s (bands at 2 k-points) and 30 s (bands at 1 k-point) on 16 vCPUs (Intel Xeon).", "Our DFT code, r²SCAN DFPT Γ-point phonons, permittivity and Born charges with their ground state (9 atoms, 5×5×5 k-mesh, further k-points of its own for the field's response): 20 s on 16 vCPUs (Intel Xeon).", "pydefect, finite-size charge corrections, 26 runs: 2 to 3 s each on 4 vCPUs (AMD EPYC), summing to 57 s.", "Its runs, timed or not, include those on the perfect crystal, and any on an element, but not those behind its hull of competing phases."]}}